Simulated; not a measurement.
{"formula": "K10Be4O9", "space_group": "P-1", "property": "band gap", "method": {"name": "HSE06, without phonons or spin–orbit coupling, but for the values that name the coupling", "program": "dft", "known_error": "In our tests on four oxides of alkali or alkaline-earth metals to which it gave over 4 eV, HSE06 was 1.0 to 1.7 eV narrower than the measured band gap."}, "notes": ["Coordinates of k are in the reciprocal axes of the conventional cell.", "In hindsight, the tests on four oxides probably overstate HSE06's error by about a fifth, since for Li₂O and CaO they set its indirect gap against a measured one that is probably direct. With its direct gaps for those two, HSE06 is about 0.8 to 1.35 eV too narrow."], "structure": {"cell": {"a": 6.393, "b": 8.246, "c": 8.354, "alpha": 115.23, "beta": 108.17, "gamma": 91.96}, "sites": [["K", "2i", 0.0343, 0.0028, 0.3205], ["K", "2i", 0.0853, 0.4526, 0.8349], ["K", "2i", 0.2437, 0.4371, 0.5006], ["K", "2i", 0.3991, 0.2465, 0.0415], ["K", "2i", 0.4356, 0.8829, 0.63], ["Be", "2i", 0.1453, 0.8474, 0.9578], ["Be", "2i", 0.4341, 0.7146, 0.2408], ["O", "1a", 0, 0, 0], ["O", "2i", 0.1818, 0.7554, 0.7668], ["O", "2i", 0.2625, 0.7935, 0.1196], ["O", "2i", 0.3124, 0.196, 0.675], ["O", "2i", 0.3445, 0.5656, 0.2813]], "relaxed_in": "r²SCAN", "starting_structure": "a guess, made by putting other elements into another crystal's structure, and relaxing or resizing it with learned potentials"}, "values": {"band_gap_eV": 4.06, "gap_type": "indirect", "valence_top_at": "zone-boundary point k = (0.5, 0.5, −0.5)", "conduction_bottom_at": "Γ", "least_direct_gap_eV": 4.15, "least_direct_gap_at": "Γ", "band_gap_with_spin_orbit_eV": 4.06}, "ground_state": {"method": "r²SCAN", "program": "dft", "energy_above_hull_meV_per_atom": 6, "band_gap_eV": 3.12, "magnetic_order": "none"}, "notes_on_the_results": {"notes": ["Spin–orbit coupling doesn't change the gap in r²SCAN on this structure, and so is taken not to change HSE06's."]}, "run_times": {"this_property": ["HSE06 single point with band energies (23 atoms, 18 k-points, bands at 6 k-points): 17 s on 16 vCPUs (Intel Xeon).", "r²SCAN+SOC single point with band energies (23 atoms, 36 k-points, with a search for the band edges over many further k-points): 41 s on 16 vCPUs (Intel Xeon).", "Together these used 15 vCPU-minutes.", "Of these, the runs added for a study of the band edges with spin–orbit coupling (methods run: r²SCAN+SOC) used 11 vCPU-minutes.", "A calculation may also rest on runs that weren't added for it."]}}